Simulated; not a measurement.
{"formula": "NaLa2OsO6", "space_group": "P2_1/c", "property": "effective masses", "method": {"name": "r²SCAN without spin–orbit coupling or phonons, as the bare bands' conductivity masses, averaged over each edge's carriers at 300 K", "program": "The DFT code and BoltzTraP2 26.3.1", "known_error": "We have no test on magnets or on bands as narrow as its electrons' and holes', whose masses depend strongly on the functional, and whose real carriers often hop as small polarons."}, "notes": ["A carrier's mass is the harmonic mean over directions.", "The distance to the next band is the least at one k-point, among the states within 0.1 eV of the edge.", "The masses are averaged over magnetic domains.", "Spin–orbit coupling on its heavy atoms can change the masses markedly.", "The moments are held in their order, which a real crystal may have lost at 300 K. Another order, even of nearly the same energy, can halve or double a heavy mass.", "The remaining notes are on the crystal's structure and ground state.", "With spin–orbit coupling a gap in r²SCAN is usually too narrow, so it needn't be nearer the real one than the gap without.", "The magnetic orders were compared without spin–orbit coupling, which is strong on Os, and can change which is lowest.", "r²SCAN can choose the wrong magnetic order, or give one to a crystal that really has none."], "caution": "Some of these results are doubtful; see the notes after them.", "values": {"electron_mass_mₑ": 4.8, "electron_masses_by_direction_mₑ": {"at 27° from the normal to the bc plane": 2.7, "along b": 5.9, "at 7° from [10−1]": 12}, "electron_density_of_states_mass_mₑ": 6.4, "effective_density_of_conduction_states_at_300_K_per_cm3": 4.1e+20, "distance_to_the_next_conduction_band_of_its_spin_eV": 0.04, "hole_mass_mₑ": 4.2, "hole_masses_by_direction_mₑ": {"at 26° from [101]": 2.8, "along b": 4.5, "at 9° from [10−1]": 7.5}, "hole_density_of_states_mass_mₑ": 4.2, "effective_density_of_valence_states_at_300_K_per_cm3": 2.1e+20, "distance_to_the_next_valence_band_of_its_spin_eV": 0.03}, "structure": {"cell": {"a": 5.619, "b": 5.951, "c": 9.771, "beta": 124.52}, "sites": [["Na", "2a", 0, 0, 0], ["La", "4e", 0.2311, 0.0641, 0.7476], ["Os", "2d", 0.5, 0, 0.5], ["O", "4e", 0.1638, 0.176, 0.4511], ["O", "4e", 0.269, 0.7215, 0.4383], ["O", "4e", 0.3765, 0.0425, 0.269]], "relaxed_in": "r²SCAN", "starting_structure": "a measured one from the Crystallography Open Database"}, "ground_state": {"method": "r²SCAN", "program": "dft", "energy_above_hull_meV_per_atom": 0, "magnetic_order": "antiferromagnetic"}, "notes_on_the_results": {"notes": ["The gap of these bands, 1.36 eV, is well under HSE06's, 2.58, so their edges may be other states than the real ones, or have other shapes.", "The magnetic cell is twice as large as the crystal's primitive cell. That folds the bands, so the next band can be the same one, brought from another wavevector.", "The remaining notes are on the crystal's structure and ground state.", "The ground state's band edges weren't searched for again with spin–orbit coupling, so its gap with that may be too wide.", "Without a U, the gap in r²SCAN of a compound with moments on an open d shell can be several times too narrow."]}, "run_times": {"this_property": ["r²SCAN single point with band energies, 5 runs (40 atoms, 96 k-points, spin-polarised): from 86 s (bands at 50 k-points) to 5.4 min (bands at 320 k-points) on 16 vCPUs (AMD EPYC), summing to 17 min.", "BoltzTraP2, band interpolation and Boltzmann transport (40 atoms, 24 bands, 560 irreducible k-points): 12 s on 4 vCPUs (AMD EPYC).", "Together these used 4.6 vCPU-hours."]}}